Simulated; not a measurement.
{"formula": "NaTlInCl3", "space_group": "P2_1/m", "property": "band gap", "method": {"name": "HSE06, without phonons or spin–orbit coupling, but for the values that name the coupling", "program": "dft", "known_error": "In our tests on 150 semiconductors to which it gave 1 to 4 eV, HSE06 missed the measured gap by 0.3 eV on average, and was up to about 1 eV too narrow in ionic ones."}, "notes": ["The change that spin–orbit coupling makes to the gap is from HSE06 made self-consistent with it.", "In our tests on five halides of Tl or Pb, HSE06's gap with the coupling was 0.4 to 1.0 eV narrower than the measured one."], "structure": {"cell": {"a": 8.639, "b": 4.063, "c": 9.368, "beta": 97.17}, "sites": [["Na", "2e", 0.104, 0.25, 0.1608], ["Tl", "2e", 0.6238, 0.25, 0.1519], ["In", "2e", 0.6487, 0.25, 0.5083], ["Cl", "2e", 0.1188, 0.25, 0.8706], ["Cl", "2e", 0.1474, 0.25, 0.4523], ["Cl", "2e", 0.6609, 0.25, 0.796]], "relaxed_in": "r²SCAN+rVV10", "starting_structure": "a calculated one from the Alexandria database"}, "values": {"band_gap_eV": 1.28, "gap_type": "direct", "valence_top_at": "Γ", "conduction_bottom_at": "Γ", "least_direct_gap_eV": 1.28, "band_gap_with_spin_orbit_eV": 1.16, "least_direct_gap_with_spin_orbit_eV": 1.16}, "ground_state": {"method": "r²SCAN+rVV10", "program": "dft", "energy_above_hull_meV_per_atom": 68, "band_gap_eV": 1.02, "band_gap_with_spin_orbit_eV": 0.91, "magnetic_order": "none"}, "run_times": {"this_property": ["HSE06 single point with band energies (12 atoms, 48 k-points, bands at 1 k-point): 16 s on 16 vCPUs (Intel Xeon).", "HSE06 single point (12 atoms, 12 k-points): 10 s on 16 vCPUs (Intel Xeon).", "HSE06+SOC single point (12 atoms, 12 k-points): 64 s on 16 vCPUs (Intel Xeon).", "Together these used 24 vCPU-minutes."]}}